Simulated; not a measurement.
{"formula": "Sn5SbTe4", "space_group": "I4/mmm", "property": "orbital make-up of the electronic states", "method": {"name": "r²SCAN+rVV10, with Löwdin's projections of the states", "program": "our DFT code", "known_error": "In our tests on 61 crystals, our DFT code and VASP agreed within 0.05 eV on a centre and 1 point on a share nine times in ten, but another choice of orbitals often changes a share by 10 to 60% of itself, and typically moves a centre by 0.1 eV, or by 0.3 for an early metal's d and 0.7 for a metal's p."}, "notes": ["Our DFT code projects the states on free atoms' orbitals, made orthogonal by Löwdin's method, and our own script averages over energy, so counts and shares are approximate.", "A shell's centre is the mean energy of the middle 80% of its filled states, over all its element's atoms, and its marks are the means around their 10% and 90% points. Its count includes its share of the bonds, so a formally empty shell has one too.", "Energies are from the Fermi level, and states are counted down to −17 eV. A shell may have gaps between its marks, so its centre is a mean and needn't be a level. Weight in a distant band can pull a mark far out, and the centre too.", "Densities of states are of both spins, and are converged to about 5%, except beside narrow peaks and in dips. Those at the Fermi level are averaged over about 0.1 eV, so beside a steep edge they take in its tail.", "The rest of the states lies in shells that aren't named, such as most elements' outer s, or in no orbital, as between the atoms.", "These states are calculated without spin–orbit coupling, which would split Sb 5p, Sn 5p and Te 5p."], "structure": {"cell": {"a": 4.423, "c": 31.597}, "sites": [["Sn", "2a", 0, 0, 0], ["Sn", "4e", 0, 0, 0.2011], ["Sn", "4e", 0, 0, 0.4031], ["Sb", "2b", 0, 0, 0.5], ["Te", "4e", 0, 0, 0.0995], ["Te", "4e", 0, 0, 0.3003]], "relaxed_in": "r²SCAN+rVV10", "starting_structure": "a calculated one from the Alexandria database"}, "values": {"filled_shells": {"Sn 5s": {"electrons_per_atom": 1.8, "centre_eV": -6.41, "lower_mark_eV": -9.6, "upper_mark_eV": -1.2}, "Sn 5p": {"electrons_per_atom": 2.1, "centre_eV": null, "lower_mark_eV": null, "upper_mark_eV": -1.1}, "Sb 5s": {"electrons_per_atom": 1.7, "centre_eV": -9.11, "lower_mark_eV": -10.4, "upper_mark_eV": -4.7}, "Sb 5p": {"electrons_per_atom": 3.4, "centre_eV": -2.69, "lower_mark_eV": -7.0, "upper_mark_eV": -0.5}, "Te 5s": {"electrons_per_atom": 1.8, "centre_eV": -11.53, "lower_mark_eV": -12.4, "upper_mark_eV": -7.3}, "Te 5p": {"electrons_per_atom": 4.3, "centre_eV": -3.08, "lower_mark_eV": -6.6, "upper_mark_eV": -1.0}}, "states_at_the_fermi_level_per_eV_per_atom": 0.24, "mean_states_per_eV_per_atom_in_ranges_from_the_fermi_level": {"−1.5 to 0 eV": 0.45, "−0.3 to 0 eV": 0.31, "0 to 0.3 eV": 0.24, "0 to 1.5 eV": 0.35}, "shares_at_the_fermi_level_percent": {"Te 5p": 28, "Sb 5p": 23, "Sn 5p": 23, "Sn 5s": 20, "Te 5s": 2, "Sb 5s": 1, "the rest": 3}, "states_at_the_fermi_level_per_eV_per_atom_of_its_element": {"Sn 5s": 0.097, "Sn 5p": 0.11, "Sb 5s": 0.031, "Sb 5p": 0.57, "Te 5s": 0.011, "Te 5p": 0.17}}, "ground_state": {"method": "r²SCAN+rVV10", "program": "our DFT code", "energy_above_hull_meV_per_atom": 17, "magnetic_order": "none"}, "notes_on_the_results": {"notes": ["Part of Sn 5p lies far down, among the s bands, which pull its lower mark down to −10.6 eV, and can pull its centre too, which comes out at −3.75 eV, so neither is given as a value.", "Within 1.5 eV of the Fermi level the density of states, per eV and atom and averaged over about 0.1 eV, is highest (0.70) at +1.20 eV. Within 1.5 eV of the Fermi level it is lowest (0.019) at +0.60 eV."]}, "run_times": {"this_property": ["Our DFT code, r²SCAN+rVV10 single point with density of states (10 atoms, 8×8×8 k-mesh, 15×15×15 k-mesh for the density of states): 43 s on 16 vCPUs (AMD EPYC)."]}}